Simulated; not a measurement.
{"molecule": "BF3(PMe3)", "what": "The cross section and rate for the ionisation of trifluoro(trimethylphosphine)boron by electrons, with its polarisability, in the gas", "formula": "C3H9BF3P", "ligands": {"PMe3": "trimethylphosphine"}, "about": "Each species is calculated as one molecule in vacuum, in its lowest form found. Molecules are chosen to fill series, and some have never been made.", "series": ["The ions of MF3(PMe3), in the gas", "The ions of B(PMe3)X3, in the gas", "The ions of BF3L (L neutral), in the gas"], "method": {"structure": "The lowest form found of the neutral, a singlet, from starts that the learned potential OrbMol-v2 proposed. It was relaxed in ωB97X-D3(BJ), in PySCF.", "cross_section": "The binary-encounter-Bethe (BEB) model of Kim and Rudd (Phys. Rev. A 50, 3954), a formula with no fitted constant, on the binding and kinetic energies of Hartree–Fock orbitals from PySCF 2.15.1. Those are in def2-TZVP. The level with the largest share (96%) of the orbital that ωB97X-D3(BJ)'s ion lacks is moved to ωB97M-V's vertical ionisation energy, as is any that lies above that, and the others keep Hartree–Fock's energies, which are often too deep. The rates depend strongly on those levels, so they're rougher than the peak. It's the total over all the ions that a collision gives, but leaves out excitation followed by autoionisation. Orbitals of like energies are listed together. Atoms beyond Ne have that basis uncontracted, and SBKJC core potentials, after Huo and Kim (Chem. Phys. Lett. 319, 576). Ionisation from those cores is left out.", "on_G₀W₀'s_levels": "The same sum, on ωB97X-D3(BJ)'s orbitals in that basis, with their binding energies from PySCF's G₀W₀ (density-fitted, by analytic continuation), and with no level moved. Each estimates a band of the photoelectron spectrum, without spin–orbit coupling, though beyond about 20 eV a real band often breaks up into satellites. Levels that DFT puts deeper than 40 eV only keep DFT's energies, and are marked so. A level's make-up is Löwdin's, in the free atoms' orbitals.", "dipole_and_polarisability": "ωB97M-V without its VV10 term, in PySCF, with all electrons in x2c-TZVPPall and diffuse functions. The polarisability is the electronic part alone, from the dipole in small static fields."}, "checks_against_measurements": ["On 13 measured peak cross sections of main-group molecules (etchants, CO2 and halides of Si, Ga, Ge and Sn), BEB on Hartree–Fock's levels is off by a mean of 1.54 Å² (20.6%), and it misses the limits that were set beforehand (20% in values, 50% in their differences, and 85% of those with the right sign). Its mean signed error is -9.8%, and its largest is 3.71 Å². Its differences between related molecules are 38% off, and 10 of the 11 that are clearly not zero have the right sign. On those 13, BEB on G₀W₀'s levels is off by 22.7%, and misses the limits too. On 7 more (alcohols, oxides of nitrogen and C2H2), which are too few to judge, the two are off by 12.5% and 20.6%, or 16.1% and 19.5% with a rough value for SiMe4.", "The rates, and the cross sections away from the peak, aren't checked.", "On 240 measured photoelectron bands up to 20 eV, of 50 small closed-shell molecules with no metal (matched in order), G₀W₀ is off by a mean of 0.24 eV (1.6%) and at most 1.0 eV, which passes the limit of 3% that was set beforehand. On 58 measured first bands of closed shells, many with heavy atoms, G₀W₀ is off by a mean of 0.15 eV (1.3%) and at most 0.5 eV, which passes the limit of 3% that was set beforehand. Radicals' aren't checked.", "On 16 measured polarisabilities (of hydrides, halides, three metallocenes and OsO4), ωB97M-V is off by a mean of 0.31 Å³ (3.6%), which passes the limit of 6% that was set beforehand, as do its trends. It had no case like this one, so this counts as unchecked."], "vertical_ionisation_energy_eV": {"ωB97M-V": 10.19, "PBE0-D3(BJ)": 10.0, "r²SCAN-D4": 9.74, "B2GP-PLYP-D3(BJ)": 10.24, "CCSD(T)": 10.42}, "Hartree–Fock_orbitals_[binding_eV,kinetic_eV,electrons]": [[11.4, 41.4, 2, "moved to the ionisation energy"], [13.9, 29.7, 4], [15.5, 82.0, 2], [15.7, 36.7, 2], [15.9, 71.3, 4], [16.3, 40.0, 4], [16.6, 72.3, 4], [17.0, 37.8, 6], [18.5, 49.5, 2], [19.1, 75.3, 4], [20.4, 58.8, 2], [21.8, 43.4, 2], [26.7, 33.6, 4], [29.3, 24.4, 2], [41.7, 105.2, 4], [42.9, 98.1, 2], [209.1, 296.9, 2], [306.4, 435.9, 6], [714.0, 1013.3, 6]], "BEB_cross_section_Å²": {"12 eV": 0.198, "15 eV": 0.645, "20 eV": 2.96, "30 eV": 7.91, "50 eV": 12.8, "70 eV": 14.5, "100 eV": 14.8, "200 eV": 12.6, "500 eV": 7.79, "1000 eV": 4.83}, "its_peak": {"eV": 92, "Å²": 14.8}, "BEB_rate_coefficient_for_Maxwellian_electrons_m³_per_s": {"kT = 2 eV": {"value": 1.3e-16, "with_the_methods'_highest_and_lowest_ionisation_energies": [1.1e-16, 1.6e-16]}, "kT = 3 eV": {"value": 1.3e-15, "with_the_methods'_highest_and_lowest_ionisation_energies": [1.2e-15, 1.4e-15]}, "kT = 5 eV": {"value": 1.1e-14, "with_the_methods'_highest_and_lowest_ionisation_energies": [1.1e-14, 1.2e-14]}, "kT = 10 eV": {"value": 7.6e-14, "with_the_methods'_highest_and_lowest_ionisation_energies": [7.5e-14, 7.7e-14]}}, "on_G₀W₀'s_levels": {"G₀W₀_levels_[binding_eV,kinetic_eV,electrons,make-up]": [[10.6, 48.9, 2, "36% P 3p, 32% F 2p"], [13.2, 92.9, 2, "100% F 2p"], [13.3, 54.0, 4, "40% F 2p, 38% C 2p"], [13.7, 64.1, 4, "57% F 2p, 24% C 2p"], [14.4, 83.2, 4, "97% F 2p"], [14.8, 28.4, 2, "59% C 2p, 38% H 1s"], [15.3, 28.7, 4, "58% C 2p, 35% H 1s"], [15.5, 51.2, 2, "45% F 2p, 26% C 2p"], [16.0, 27.8, 4, "55% C 2p, 27% H 1s"], [16.8, 34.4, 2, "37% C 2p, 22% F 2p"], [16.9, 72.4, 4, "80% F 2p"], [18.3, 69.3, 2, "64% F 2p"], [19.6, 30.4, 2, "25% C 2p, 20% P 3s"], [23.6, 34.5, 4, "52% C 2s, 35% H 1s"], [25.6, 24.1, 2, "39% C 2s, 25% P 3s"], [35.6, 106.0, 4, "85% F 2s"], [36.7, 97.4, 2, "79% F 2s"], [188.4, 296.5, 2, "99% B 1s", "DFT's"], [280.4, 435.5, 6, "99% C 1s", "DFT's"], [672.3, 1012.8, 6, "100% F 1s", "DFT's"]], "BEB_cross_section_Å²": {"12 eV": 0.128, "15 eV": 0.769, "20 eV": 4.02, "30 eV": 9.74, "50 eV": 15.1, "70 eV": 16.8, "100 eV": 16.9, "200 eV": 14.2, "500 eV": 8.73, "1000 eV": 5.39}, "its_peak": {"eV": 88, "Å²": 17.0}, "BEB_rate_coefficient_for_Maxwellian_electrons_m³_per_s": {"kT = 2 eV": 1.4e-16, "kT = 3 eV": 1.6e-15, "kT = 5 eV": 1.4e-14, "kT = 10 eV": 9.3e-14}, "agreement": "Its first level, at 10.57 eV, is 4% above ωB97M-V's vertical ionisation energy. Its peak is 15% above that on Hartree–Fock's levels, and its rate at kT = 3 eV is 23% above theirs."}, "in_ωB97M-V": {"dipole_moment_D": 7.06, "mean_polarisability_Å³": 11.7}, "atoms_in_ωB97X-D3(BJ)_Å": "B 0.000 0.000 0.000; F -0.531 -1.273 0.131; F 0.677 0.429 1.131; F -0.913 0.926 -0.478; C 2.733 -1.307 -1.005; P 1.425 -0.145 -1.452; C 2.225 1.442 -1.770; C 0.745 -0.707 -3.028; H 2.283 -2.296 -0.839; H 3.190 -0.974 -0.062; H 3.503 -1.376 -1.787; H 1.458 2.166 -2.081; H 2.678 1.802 -0.835; H 2.996 1.362 -2.550; H 0.276 -1.690 -2.879; H 1.522 -0.780 -3.804; H -0.033 0.000 -3.348", "run_times": ["ωB97X-D3(BJ) relaxations of a neutral species, with its vibrations, and its single points in four functionals and with spin–orbit coupling, and its ions at that structure, its Hartree–Fock orbitals and its dipole in small fields, in PySCF (17 atoms): 623 s on 8 vCPUs (Intel Xeon).", "ωB97X-D3(BJ) single points of a neutral and its cation, with the neutral's Hartree–Fock orbitals and G0W0 levels, in PySCF (17 atoms): 114 s on 8 vCPUs (AMD EPYC)."]}